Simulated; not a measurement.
{"formula": "LiNbO2", "space_group": "P6_3/mmc", "property": "orbital make-up of the electronic states", "method": {"name": "r²SCAN, with Löwdin's projections of the states", "program": "our DFT code", "known_error": "In our tests on 61 crystals, our DFT code and VASP agreed within 0.05 eV on a centre and 1 point on a share nine times in ten, but another choice of orbitals often changes a share by 10 to 60% of itself, and typically moves a centre by 0.1 eV, or by 0.3 for an early metal's d and 0.7 for a metal's p."}, "notes": ["Our DFT code projects the states on free atoms' orbitals, made orthogonal by Löwdin's method, and our own script averages over energy, so counts and shares are approximate.", "A shell's centre is the mean energy of the middle 80% of its filled states, over all its element's atoms, and its marks are the means around their 10% and 90% points. Its count includes its share of the bonds, so a formally empty shell has one too.", "What a shell has below the lowest energy that is counted, as in the 2s bands of N, O and F, is left out, so its count can be short.", "Energies are from the valence-band top, and states are counted down to −12 eV. A shell may have gaps between its marks, so its centre is a mean and needn't be a level. Weight in a distant band can pull a mark far out, and the centre too.", "The shares of the highest filled and the lowest empty state are means over any states that are degenerate with them. Those within 0.3 eV can differ, since a flatter band nearby can outweigh that state.", "The rest of the states lies in shells that aren't named, such as most elements' outer s, or in no orbital, as between the atoms. Most metals' empty p shells aren't projected on, so their neighbours' counts and shares take in part of that weight.", "The remaining notes are on the crystal's structure and ground state.", "The gap in r²SCAN is typically 20 to 30% too narrow, by our tests."], "structure": {"cell": {"a": 2.903, "c": 10.436}, "sites": [["Li", "2a", 0, 0, 0], ["Nb", "2c", "1/3", "2/3", 0.25], ["O", "4f", "1/3", "2/3", 0.6232]], "relaxed_in": "r²SCAN", "starting_structure": "a measured one from the Crystallography Open Database"}, "values": {"filled_shells": {"Nb 4d": {"electrons_per_atom": 3.3, "centre_eV": -3.83, "lower_mark_eV": -7.5, "upper_mark_eV": -0.9}, "O 2p": {"electrons_per_atom": 5.0, "centre_eV": -5.64, "lower_mark_eV": -7.4, "upper_mark_eV": -4.1}}, "shares_within_0.3_eV_of_the_valence_band_top_percent": {"Nb 4d": 63, "O 2p": 33, "the rest": 4}, "shares_within_0.3_eV_of_the_conduction_band_bottom_percent": {"Nb 4d": 69, "O 2p": 27, "the rest": 4}, "shares_of_the_highest_filled_state_percent": {"Nb 4d": 61, "O 2p": 36, "the rest": 2}, "shares_of_the_lowest_empty_state_percent": {"Nb 4d": 69, "O 2p": 29, "the rest": 1}}, "ground_state": {"method": "r²SCAN", "program": "our DFT code", "energy_above_hull_meV_per_atom": 0, "magnetic_order": "none"}, "run_times": {"this_property": ["Our DFT code, r²SCAN single point with density of states (8 atoms, 300 k-points, 2,904-point k-mesh for the density of states): 8 s on 4 vCPUs (AMD EPYC)."]}}